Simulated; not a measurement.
{"formula": "InAs", "space_group": "F-43m", "property": "point defect", "of": {"defect": "As vacancy"}, "method": {"name": "DD-RSH-CAM supercell at one k-point, with the atoms relaxed from where r²SCAN+rVV10 left them after a search in PBEsol, and corrected for its size, with r²SCAN+rVV10's changes of energy in a larger supercell of 128 atoms", "program": "VASP 6.6.1, with our DFT code for the band gap and the permittivities, and pydefect 0.10.1 for the correction", "known_error": "Seven anion vacancies' levels were 0.2 eV from measured ones on average; those tests had no larger supercell and no relaxation in the hybrid."}, "notes": ["Those differ slightly, which adds to the error of any difference between the runs, and can by itself fail a check.", "Charges from +3 to −3 were calculated, in a supercell of 54 atoms whose images lie 12.9 Å apart. There, at one mean-value k-point, away from Γ, VASP relaxed 19 defect structures with PBEsol, and then, with r²SCAN+rVV10, the best at each charge that the defect held. A relaxation stops, often at its first step in the second functional, once it is predicted to gain under 4 meV more in the first or 8 meV in the second, and that gain is counted. One that runs out of steps may have up to 50 meV left. The size correction (after Kumagai and Oba) uses a static permittivity of 14.9, from our DFT code's perturbation theory with r²SCAN. That functional gives this crystal a direct gap of only 0.15 eV, so the permittivity is a rough one, from a coarse k-mesh that avoids the points of high symmetry.", "A shallow level's depth isn't the hybrid's own, since the model takes its mass and permittivity from the study in r²SCAN."], "caution": "Some of these results are doubtful; see the notes after them.", "values": {"host_band_gap_eV": 0.47, "stable_charges": [1, 0], "transition_levels": [{"charges": "+1/0", "above_valence_band_eV": 0.47, "below_conduction_band_eV": 0.0, "kind": "shallow donor"}]}, "structure": {"cell": {"a": 6.082}, "sites": [["In", "4a", 0, 0, 0], ["As", "4c", 0.25, 0.25, 0.25]], "relaxed_in": "r²SCAN+rVV10", "starting_structure": "a measured one from the Crystallography Open Database"}, "ground_state": {"method": "r²SCAN+rVV10", "program": "our DFT code", "energy_above_hull_meV_per_atom": 0, "magnetic_order": "none"}, "notes_on_the_results": {"notes": ["VASP then relaxed the perfect cell and five of the defect's structures in DD-RSH-CAM, on the same lattice but without dispersion forces. The perfect cell's atoms hardly moved. The valence-band top is the perfect cell's highest level, moved by r²SCAN's step from its k-point to the true top, and the gap of 0.5 eV is DD-RSH-CAM's by our DFT code. DD-RSH-CAM's share of exact exchange falls from 100% at short range to 7% at long range, which is the inverse of the crystal's electronic permittivity, and is half way between at 0.4 Å.", "With r²SCAN+rVV10, VASP also relaxed the states that are stable or nearly so in a larger supercell, of 128 atoms whose images lie 17.2 Å apart, and corrected them likewise. That changed their energies by +0.05 eV at +1 and +0.11 eV at 0. DD-RSH-CAM wasn't run in that cell, and its energies at those charges are given the same changes.", "As the Fermi level rises through the gap, the defect's charge goes from +1 to 0. (+1/0) is shallow: no deeper state of its electron was found, and a hydrogen-like model with a calculated band mass of 0.046 free-electron masses binds it by under 0.01 eV. No negative state was found to be stable in the gap (though the crossing (+1/−1) lies only 0.34 eV inside the conduction band).", "Counting from the valence-band top, the study from r²SCAN+rVV10's energies, in HSE06's gap of 0.4 eV, has (+1/0) shallow, under 0.01 eV from the conduction-band bottom by a hydrogen-like model.", "At a charge of +1, its 4 nearest In (at first 2.63 Å away) move by up to 0.4 Å outwards and 0.4 Å inwards.", "At a charge of −1 it can rearrange, but the best such structure that was found misses being stable by 0.68 eV where it comes nearest: its 4 nearest In (at first 2.63 Å away) move by up to 0.2 Å outwards and 0.8 Å inwards.", "The defect's own relaxation in DD-RSH-CAM gained 0.00 eV at +1, 0.01 eV at 0, 0.01 eV at −1, 0.01 eV at −2 and 0.01 eV at −3.", "With so narrow a gap in r²SCAN the bands are far from parabolic, so the band mass is rough, and so is a shallow level's depth.", "The remaining notes are on the crystal's structure and ground state.", "In r²SCAN+rVV10, a gap as narrow as this crystal's is often half the real one, or less."]}, "run_times": {"this_property": ["Our DFT code, r²SCAN DFPT permittivity and Born charges with their ground state (2 atoms, 9×9×9 k-mesh, 14×14×14 k-mesh for the density and further k-points of its own for the field's response): 18 s on 4 vCPUs (Intel Xeon).", "Our DFT code, RPA@r²SCAN dielectric matrix at one q-point with its ground state (2 atoms, 2×2×2 k-mesh, 505 empty bands, 150 eV screening cutoff): 3 s on 4 vCPUs (Intel Xeon).", "Our DFT code, DD-RSH-CAM single point (2 atoms, 7×7×7 k-mesh): 9 s on 16 vCPUs (Intel Xeon).", "Our DFT code, DD-RSH-CAM's screened stand-in single point with band energies, 2 runs (2 atoms, 7×7×7 k-mesh): 13 s (bands at 1 k-point) and 17 s (bands at 2 k-points) on 16 vCPUs (Intel Xeon).", "Our DFT code, r²SCAN single point, 2 runs (2 atoms): 2 s (6×6×6 k-mesh) and 6 s (9×9×9 k-mesh) on 4 vCPUs (AMD EPYC 9R45).", "Our DFT code, r²SCAN single point with band energies, 4 runs (2 atoms, 7×7×7 k-mesh): from 3 s (bands at 2 k-points) to 5 s (bands at 4 k-points) on 4 vCPUs, summing to 16 s.", "Our DFT code, HSE06 single point with band energies, 2 runs (2 atoms, 7×7×7 k-mesh): 5 s (bands at 1 k-point) and 17 s (bands at 2 k-points) on 16 vCPUs (AMD EPYC).", "Our DFT code, r²SCAN DFPT permittivity and Born charges with their ground state (2 atoms, 5×5×5 k-mesh): 16 s on 4 vCPUs (Intel Xeon Platinum 8488C).", "Our DFT code, r²SCAN DFPT Γ-point phonons with their ground state (2 atoms, 5×5×5 k-mesh): 31 s on 4 vCPUs (Intel Xeon Platinum 8259CL).", "pydefect, finite-size charge corrections, 25 runs: 2 to 5 s each on 4 vCPUs, summing to 66 s.", "Its runs, timed or not, include those on the perfect crystal, and the semilocal search for the defect's structures."]}}